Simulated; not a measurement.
{"formula": "Cu2Al2TeS3", "space_group": "C2", "property": "shifts of the vibrations at Γ with pressure", "method": {"name": "harmonic modes at Γ, from force constants by perturbation theory in r²SCAN, in cells with 2% less and more volume, with the shape and atoms relaxed", "program": "The DFT code, with our own scripts for the modes and their slopes", "known_error": "In our tests on 14 insulators without moments, half of 62 measured slopes, all under 10 cm⁻¹ per GPa, were met within 0.4, and nine in ten within 1.1."}, "notes": ["A Grüneisen parameter is −d ln ν/d ln V, and a slope is that times the frequency over the bulk modulus, both at zero pressure and 0 K.", "In our tests, two codes' Grüneisen parameters differed by up to 0.15 for lines above 170 cm⁻¹, and mostly by up to 0.4 for those from 90 to 150, and none under 90 was compared. For a line near 90 cm⁻¹ that pressure softens fast, they were −5.9 and −4.4.", "Polar modes are taken at their transverse frequencies.", "The cell's angles change too, so the axes' changes needn't add up to the volume's.", "The values leave out spin–orbit coupling.", "The remaining notes are on the crystal's structure and ground state.", "r²SCAN puts Cu's and Ag's filled d levels too high, so such a compound's gap is typically 0.6 to 1.1 eV too narrow, and can close."], "values": {"highest_mode_slope_cm-1_per_GPa": 8.3, "highest_mode_gruneisen_parameter": 1.5, "least_gruneisen_parameter_of_modes_from_50_cm-1": -0.4, "modes": [{"frequency_cm-1": 73, "symmetry": "B", "allowed_in": "Raman and infrared", "gruneisen_parameter": -0.4, "slope_cm-1_per_GPa": -0.4, "kinetic_energy_and_motion": "Cu 69%"}, {"frequency_cm-1": 76, "symmetry": "A", "allowed_in": "Raman and infrared", "gruneisen_parameter": 0.9, "slope_cm-1_per_GPa": 0.8, "kinetic_energy_and_motion": "Cu 75%"}, {"frequency_cm-1": 97, "symmetry": "B", "allowed_in": "Raman and infrared", "gruneisen_parameter": 1.4, "slope_cm-1_per_GPa": 1.7, "kinetic_energy_and_motion": "Cu 50%, Te 36%"}, {"frequency_cm-1": 101, "symmetry": "A", "allowed_in": "Raman and infrared", "gruneisen_parameter": 1.7, "slope_cm-1_per_GPa": 2.2, "kinetic_energy_and_motion": "Cu 81%"}, {"frequency_cm-1": 124, "symmetry": "B", "allowed_in": "Raman and infrared", "gruneisen_parameter": 0.7, "slope_cm-1_per_GPa": 1.1, "kinetic_energy_and_motion": "Cu 38%, Al 30%, S 28%"}, {"frequency_cm-1": 140, "symmetry": "A", "allowed_in": "Raman and infrared", "gruneisen_parameter": 1.2, "slope_cm-1_per_GPa": 2.2, "kinetic_energy_and_motion": "Cu 54%, Al 22%, S 22%"}, {"frequency_cm-1": 164, "symmetry": "A", "allowed_in": "Raman and infrared", "gruneisen_parameter": 0.8, "slope_cm-1_per_GPa": 1.8, "kinetic_energy_and_motion": "Cu 33%, Te 32%, Al 19%"}, {"frequency_cm-1": 173, "symmetry": "B", "allowed_in": "Raman and infrared", "gruneisen_parameter": 1.66, "slope_cm-1_per_GPa": 3.7, "kinetic_energy_and_motion": "Te 53%, Cu 42%"}, {"frequency_cm-1": 188, "symmetry": "B", "allowed_in": "Raman and infrared", "gruneisen_parameter": 2.03, "slope_cm-1_per_GPa": 5.0, "kinetic_energy_and_motion": "S 44%, Al 24%, Cu 22%; stretches Cu–S"}, {"frequency_cm-1": 232, "symmetry": "A", "allowed_in": "Raman and infrared", "gruneisen_parameter": 1.0, "slope_cm-1_per_GPa": 3.0, "kinetic_energy_and_motion": "S 54%, Al 27%"}, {"frequency_cm-1": 250, "symmetry": "A", "allowed_in": "Raman and infrared", "gruneisen_parameter": 2.39, "slope_cm-1_per_GPa": 7.8, "kinetic_energy_and_motion": "S 85%; stretches Cu–S"}, {"frequency_cm-1": 259, "symmetry": "B", "allowed_in": "Raman and infrared", "gruneisen_parameter": 2.18, "slope_cm-1_per_GPa": 7.3, "kinetic_energy_and_motion": "S 80%; stretches Cu–S"}, {"frequency_cm-1": 268, "symmetry": "B", "allowed_in": "Raman and infrared", "gruneisen_parameter": 1.79, "slope_cm-1_per_GPa": 6.2, "kinetic_energy_and_motion": "S 93%; stretches Cu–S"}, {"frequency_cm-1": 279, "symmetry": "A", "allowed_in": "Raman and infrared", "gruneisen_parameter": 1.26, "slope_cm-1_per_GPa": 4.6, "kinetic_energy_and_motion": "S 77%, Al 18%"}, {"frequency_cm-1": 292, "symmetry": "B", "allowed_in": "Raman and infrared", "gruneisen_parameter": 0.99, "slope_cm-1_per_GPa": 3.8, "kinetic_energy_and_motion": "Al 43%, S 42%"}, {"frequency_cm-1": 365, "symmetry": "A", "allowed_in": "Raman and infrared", "gruneisen_parameter": 1.11, "slope_cm-1_per_GPa": 5.3, "kinetic_energy_and_motion": "Al 72%, S 24%"}, {"frequency_cm-1": 373, "symmetry": "B", "allowed_in": "Raman and infrared", "gruneisen_parameter": 1.27, "slope_cm-1_per_GPa": 6.2, "kinetic_energy_and_motion": "S 61%, Al 37%; stretches Al–S"}, {"frequency_cm-1": 406, "symmetry": "B", "allowed_in": "Raman and infrared", "gruneisen_parameter": 1.31, "slope_cm-1_per_GPa": 7.0, "kinetic_energy_and_motion": "Al 65%, S 35%; stretches Al–S"}, {"frequency_cm-1": 408, "symmetry": "A", "allowed_in": "Raman and infrared", "gruneisen_parameter": 1.5, "slope_cm-1_per_GPa": 8.0, "kinetic_energy_and_motion": "Al 51%, S 49%; stretches Al–S"}, {"frequency_cm-1": 423, "symmetry": "A", "allowed_in": "Raman and infrared", "gruneisen_parameter": 1.35, "slope_cm-1_per_GPa": 7.4, "kinetic_energy_and_motion": "Al 67%, S 33%; stretches Al–S"}, {"frequency_cm-1": 426, "symmetry": "B", "allowed_in": "Raman and infrared", "gruneisen_parameter": 1.5, "slope_cm-1_per_GPa": 8.3, "kinetic_energy_and_motion": "S 51%, Al 49%; stretches Al–S"}], "bulk_modulus_GPa": 77, "percent_change_of_axes_for_1_percent_of_volume": {"a": 0.3, "b": 0.33, "c": 0.38}}, "structure": {"cell": {"a": 12.073, "b": 5.477, "c": 5.485, "beta": 116.09}, "sites": [["Cu", "4c", 0.1373, 0, 0.8612], ["Al", "4c", 0.1321, 0.5441, 0.4006], ["Te", "2a", 0, 0.2658, 0], ["S", "2b", 0, 0.7727, 0.5], ["S", "4c", 0.25, 0.2785, 0.7402]], "relaxed_in": "r²SCAN", "starting_structure": "a calculated one from the Open Quantum Materials Database"}, "ground_state": {"method": "r²SCAN", "program": "dft", "energy_above_hull_meV_per_atom": 46, "magnetic_order": "none"}, "notes_on_the_results": {"notes": ["A separate calculation of its harmonic spectrum, by frozen waves, found no imaginary mode at its own wavevectors."]}, "run_times": {"this_property": ["r²SCAN relaxation in a fixed cell, 7 runs (8 atoms, 245 k-points): from 8 s (1 step) to 21 s (5 steps) on 16 vCPUs (AMD EPYC), summing to 1.8 min.", "r²SCAN DFPT Γ-point phonons with their ground state, 3 runs (8 atoms, 96 k-points): 21 to 28 s each on 16 vCPUs (AMD EPYC), summing to 71 s.", "Together these used 48 vCPU-minutes."]}}